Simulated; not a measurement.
{"formula": "TaNb6Pd", "space_group": "I4/mmm", "property": "Bader charges", "method": {"name": "r²SCAN, with Bader's analysis of the density", "program": "our DFT code", "known_error": "In our tests on over 100 crystals, our DFT code's and VASP's mean charges of an element differed by 0.01 e in the median, and by about 0.3 e at most, in perchlorates, where our DFT code's match a calculation with all the electrons."}, "notes": ["Sites are numbered by element in the order of the structure's list, and are given only where an element's atoms differ by 0.05 e or more.", "A Bader charge is not an oxidation state: in a salt it's usually smaller, and in an alloy it also counts how the atoms share the space.", "Our own script averages the atoms' charges, and gives any maximum of the density on a bond between two like atoms of a non-metal or metalloid to those atoms.", "Electrons between the atoms, as in an electride, count as an atom's unless the density has a maximum there.", "The values leave out spin–orbit coupling."], "structure": {"cell": {"a": 4.64, "c": 13.084}, "sites": [["Ta", "2a", 0, 0, 0], ["Nb", "4e", 0, 0, 0.2449], ["Nb", "8g", 0, 0.5, 0.1259], ["Pd", "2b", 0, 0, 0.5]], "relaxed_in": "r²SCAN", "starting_structure": "a calculated one from the Alexandria database"}, "values": {"mean_charges_e": {"Ta": -0.08, "Nb": 0.22, "Pd": -1.26}, "charges_of_unlike_sites_e": {"Nb1": 0.03, "Nb2": 0.32}, "mean_basin_volumes_Å3": {"Ta": 18.7, "Nb": 17.0, "Pd": 20.1}}, "ground_state": {"method": "r²SCAN", "program": "our DFT code", "energy_above_hull_meV_per_atom": 50, "magnetic_order": "none"}, "run_times": {"this_property": ["Our DFT code, r²SCAN single point with Bader charges (8 atoms, 800 k-points): 34 s on 4 vCPUs (AMD EPYC)."]}}